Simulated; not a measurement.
{"formula": "AgSnO(AsO4)", "space_group": "C2/c", "property": "point defect", "of": {"defect": "N on O's site", "site": ["O", "8f", 0.1032, 0.2114, 0.6235]}, "method": {"name": "DD-RSH-CAM supercell at one k-point, with the atoms held where r²SCAN left them after a search in PBEsol, and corrected for its size", "program": "VASP 6.6.1, with our DFT code for the band gap and the permittivities, and pydefect 0.10.1 for the correction", "known_error": "Four deep acceptors' levels were 0.4 to 1.2 eV deeper than measured."}, "notes": ["VASP then ran DD-RSH-CAM on four of the defect's structures and on the perfect cell, with the atoms held. Those are the states that were stable in r²SCAN or might become so, and the hybrid hasn't tested any other charge. The valence-band top is the perfect cell's highest level, moved by r²SCAN's step from its k-point to the true top, and the gap of 4.0 eV is DD-RSH-CAM's by our DFT code. These values leave out spin–orbit coupling, which narrows the ground state's gap by 0.05 eV. DD-RSH-CAM's share of exact exchange falls from 100% at short range to 26% at long range, which is the inverse of the crystal's electronic permittivity, and is half way between at 0.3 Å.", "Only the nearest neighbours are listed, so longer bonds may be left out.", "The remaining notes are on the crystal's structure and ground state.", "r²SCAN puts Cu's and Ag's filled d levels too high, so such a compound's gap is typically 0.8 to 1.5 eV too narrow, and can close."], "caution": "Some of these results are doubtful; see the notes after them.", "structure": {"cell": {"a": 6.998, "b": 9.05, "c": 7.32, "beta": 114.95}, "sites": [["Ag", "4e", 0, 0.3321, 0.25], ["Sn", "4a", 0, 0, 0], ["As", "4e", 0, 0.6819, 0.25], ["O", "4e", 0, 0.0788, 0.25], ["O", "8f", 0.1032, 0.2114, 0.6235], ["O", "8f", 0.1838, 0.4315, 0.9159]], "relaxed_in": "r²SCAN", "starting_structure": "a calculated one from the Alexandria database"}, "values": {"host_band_gap_eV": 3.97, "stable_charges": [1, 0, -1], "transition_levels": [{"charges": "+1/0", "above_valence_band_eV": 0.2, "below_conduction_band_eV": 3.77}, {"charges": "0/-1", "above_valence_band_eV": 2.27, "below_conduction_band_eV": 1.7}]}, "ground_state": {"method": "r²SCAN", "program": "our DFT code", "energy_above_hull_meV_per_atom": 2, "magnetic_order": "none"}, "notes_on_the_results": {"notes": ["Charges from +1 to −1 were calculated, in a supercell of 80 atoms whose images lie 10.4 Å apart. There, at one mean-value k-point, away from Γ, VASP relaxed eleven defect structures with PBEsol, and then, with r²SCAN, the best at each charge that the defect held. A relaxation stops, often at its first step in the second functional, once it is predicted to gain under 4 meV more in the first or 8 meV in the second, and that gain is counted. One that runs out of steps may have up to 50 meV left. The size correction (after Kumagai and Oba) uses a static permittivity of 9.2 to 11.6 by axis. Of three sites it is on the one that is lowest at a charge of −1, by 0.04 and 0.86 eV in PBEsol. Its other charges were started only there, and on another site its levels may differ.", "As the Fermi level rises through the gap, the defect's charge goes from +1 to 0, then −1. (+1/0) lies 0.20 eV above the valence-band top and 3.77 eV below the conduction-band bottom. (0/−1) lies 2.27 eV above the valence-band top and 1.70 eV below the conduction-band bottom.", "Counting from the valence-band top, the study from r²SCAN's energies, in HSE06's gap of 2.3 eV, has (+1/0) at 0.60 eV; (0/−1) at 1.54 eV. That puts (+1/0) 1.70 eV and (0/−1) 0.76 eV below HSE06's conduction-band bottom.", "At a charge of −1, it has 1 As at 1.72 Å, 1 Sn at 2.07 Å and 1 Ag at 2.30 Å, where O had 1 As at 1.70 Å and 1 Sn at 2.11 Å. At a charge of 0, with one unpaired electron and 75% of the atoms' spin on one N and one Ag, it has 1 As at 1.77 Å, 1 Sn at 2.12 Å and 2 Ag at 2.20 to 2.34 Å, where O had 1 As at 1.70 Å and 1 Sn at 2.11 Å. At a charge of +1, it has 1 As at 1.79 Å, 1 Sn at 2.17 Å and 2 Ag at 2.21 to 2.25 Å, where O had 1 As at 1.70 Å and 1 Sn at 2.11 Å, and lies 0.3 Å off the site.", "At a charge of +1, DD-RSH-CAM leaves a force of 2.7 eV/Å, net of any in the perfect cell, on an atom, so that state might gain up to some tenths of an eV by relaxing.", "In the study in r²SCAN, the last hole at a charge of +1 is bound hardly more deeply, if at all, than one that traps itself in the perfect crystal, which gains 0.68 eV with its self-interaction avoided. So it may belong or pass to the host, and that charge may not be stable. In our tests on nine oxides of Zn, Cd or main-group metals, DD-RSH-CAM's gap was always wider than the measured one, by 0.7 eV on average. So this gap may be too wide, and levels may lie nearer one edge or both than is given."]}, "run_times": {"this_property": ["Our DFT code, r²SCAN DFPT permittivity and Born charges with their ground state (16 atoms, 120 k-points, further k-points of its own for the field's response): 76 s on 16 vCPUs (AMD EPYC).", "Our DFT code, RPA@r²SCAN dielectric matrix at one q-point with its ground state (16 atoms, 3 k-points, 877 empty bands, 150 eV screening cutoff): 27 s on 16 vCPUs (Intel Xeon).", "Our DFT code, DD-RSH-CAM single point (16 atoms, 84 k-points): 3.6 min on 16 vCPUs (Intel Xeon).", "Our DFT code, DD-RSH-CAM's screened stand-in single point with band energies (16 atoms, 84 k-points, bands at 2 k-points): 3.0 min on 16 vCPUs (Intel Xeon).", "Our DFT code, r²SCAN single point (16 atoms, 45 k-points): 6 s on 4 vCPUs (AMD EPYC).", "Our DFT code, HSE06 single point with band energies (16 atoms, 84 k-points, bands at 2 k-points): 1.9 min on 16 vCPUs (AMD EPYC).", "Our DFT code, r²SCAN single point with band energies (16 atoms, 100 k-points, bands at 4 k-points): 13 s on 4 vCPUs (AMD EPYC).", "Our DFT code, r²SCAN DFPT Γ-point phonons, permittivity and Born charges with their ground state (16 atoms, 120 k-points, further k-points of its own for the field's response): 1.8 min on 16 vCPUs (AMD EPYC).", "pydefect, finite-size charge corrections, 21 runs: 2 to 3 s each on 4 vCPUs (AMD EPYC), summing to 48 s.", "Its runs, timed or not, include those on the perfect crystal, and the semilocal search for the defect's structures."]}}